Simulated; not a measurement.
{"formula": "CsBi2S4", "space_group": "P-1", "property": "relaxed structure and formation energy", "method": {"name": "r²SCAN+rVV10", "program": "dft"}, "notes": ["The values with spin–orbit coupling rest on a further run, with no atom moved. All the others leave it out. In our tests on four compounds of Pb, formation energies lay 0.12 eV per atom below measured enthalpies on average without the coupling, and 0.03 below with it.", "The hull is built from a list of measured and predicted phases of these elements, in the same method. Most of those were relaxed by a learned potential and then loosely by DFT, which in a few left the potential's cell as it was.", "Without spin–orbit coupling, which lowers free atoms of Tl, Pb, Bi and Po, the cohesive energy is too high.", "A label such as Bi1 counts that element's sites, in the structure's order.", "The formation energy is relative to bcc Cs, rhombohedral Bi and orthorhombic S₈.", "Without spin–orbit coupling, the gap in r²SCAN+rVV10 of a compound of Pb, Bi or Po can be far wider than the real one, as it is in PbTe and Bi₂Te₃.", "With spin–orbit coupling a gap in r²SCAN+rVV10 is usually too narrow, so it needn't be nearer the real one than the gap without."], "caution": "Some of these results are doubtful; see the notes after them.", "values": {"formation_energy_eV_per_atom": -0.696, "energy_above_hull_meV_per_atom": 27, "cohesive_energy_eV_per_atom": 3.29, "band_gap_eV": 1.16, "gap_is_direct": false, "least_direct_gap_eV": 1.2, "density_g_per_cm3": 5.54, "volume_Å3_per_atom": 29.08, "magnetic_order": "none", "formation_energy_with_spin_orbit_eV_per_atom": -0.607, "band_gap_with_spin_orbit_eV": 0.81, "least_direct_gap_with_spin_orbit_eV": 0.84, "dimensions_of_bonding": 3, "is_polar": false, "nearest_neighbours_Å": {"S–S": 2.09, "Bi–S": 2.57, "Cs–S": 3.44}, "neighbours": {"Cs": "9 S at 3.44 to 3.90 Å", "Bi1": "6 S at 2.66 to 3.01 Å [BiS₆ octahedron, uneven bonds, angles 85 to 95°]", "Bi2": "6 S at 2.57 to 3.22 Å", "S1": "4 Bi at 2.73 to 3.01 Å and 1 Cs at 3.51 Å", "S2": "5 Bi at 2.83 to 3.22 Å", "S3": "2 Bi at 2.57 and 2.66 Å (98° apart) and 3 Cs (2 at 3.46 and 1 at 3.61 Å)", "S4": "1 S at 2.09 Å, 1 Bi at 2.80 Å (S–S–Bi 119°) and 5 Cs at 3.44 to 3.90 Å"}, "shortest_distances_of_other_pairs_Å": {"Bi–Bi": 3.94}, "lowest_mixture_of_other_formulas": [{"formula": "CsBi3S5", "space_group": "Pnma", "share_of_atoms": 0.643, "formation_energy_eV_per_atom": -0.694, "structure_is_from": "the Materials Project"}, {"formula": "Cs2Bi4S7", "space_group": "P2_1/m", "share_of_atoms": 0.232, "formation_energy_eV_per_atom": -0.772, "structure_is_by_analogy": true}, {"formula": "Cs2S5", "space_group": "P2_12_12_1", "share_of_atoms": 0.125, "formation_energy_eV_per_atom": -0.779, "structure_is_from": "the Materials Project"}], "energy_above_that_mixture_meV_per_atom": 27}, "structure": {"cell": {"a": 5.672, "b": 7.013, "c": 11.202, "alpha": 85.52, "beta": 90.24, "gamma": 66.49}, "sites": [["Cs", "2i", 0.1594, 0.1886, 0.0613], ["Bi", "2i", 0.1528, 0.1933, 0.5678], ["Bi", "2i", 0.4433, 0.6028, 0.6949], ["S", "2i", -0.0255, 0.56, 0.6729], ["S", "2i", 0.3465, 0.8029, 0.4545], ["S", "2i", 0.2642, 0.9636, 0.777], ["S", "2i", 0.4489, 0.5924, 0.0719]], "relaxed_in": "r²SCAN+rVV10", "before_relaxation": {"source": "a guess, made by putting other elements into another crystal's structure, and relaxing or resizing it with learned potentials", "space_group": "P-1", "cell": {"a": 6.451, "b": 7.015, "c": 10.091, "alpha": 81.71, "beta": 89.2, "gamma": 71.99}, "sites": [["Cs", "2i", 0.1843, 0.1685, 0.0664], ["Bi", "2i", 0.1454, 0.1851, 0.5559], ["Bi", "2i", 0.4271, 0.5927, 0.6853], ["S", "2i", 0.072, 0.4979, 0.706], ["S", "2i", 0.2409, 0.834, 0.4117], ["S", "2i", 0.2989, 0.934, 0.7751], ["S", "2i", 0.4025, 0.5828, 0.0687]]}}, "notes_on_the_results": {"notes": ["DFT reaches this structure both by itself and after a learned potential has taken the relaxation's first steps. No distortion of lower symmetry was looked for, except any that an order of spins or orbitals brings, so the crystal may be unstable against one.", "The crystal's relaxation moved far from the starting structure.", "Through its 6 S, Bi1 shares edges with 8 Bi, and corners with 3 Bi (Bi–S–Bi 170 to 174°). Through its 6 S, Bi2 shares edges with 6 Bi, and corners with 3 Bi (Bi–S–Bi 165 to 174°). That count leaves out Cs.", "Another structure of this formula, one built by analogy with a form of CsSb₂S₄, in space group C2/m, is level with the crystal, and has nearly the same volume.", "No moments survive from a start with parallel spins.", "The band gap is indirect, from a point near k = (0.54, 0.15, 0.29) to the zone-boundary point k = (0.5, 0, 0). At their nearest, the two edges' k-points lie 0.20 Å⁻¹ apart. The least direct gap lies at a point near k = (0.54, 0.14, 0.23). Here k is in the reciprocal axes of the conventional cell."], "on_the_method": {"known_error": "On compounds with a large volume per atom in our tests, it missed measured formation enthalpies by 0.06 eV per atom and volumes by 1.7% on average. Its competing phases and elements may have used any of our builds. Put on one zero, their energies agreed within 0.13 meV per atom in nine of ten, but about one magnetic run in fifty ended in another state."}}, "run_times": {"relaxation_and_ground_state": ["The learned potential PET-MAD, first guess at the structure, which DFT may not use (14 atoms): 13 s on 4 vCPUs (AMD EPYC).", "r²SCAN+rVV10 single point, 2 runs (14 atoms, 24 k-points, spin-polarised): 10 to 14 s each on 16 vCPUs (Intel Xeon).", "r²SCAN+rVV10 single point (14 atoms, 18 k-points): 9 s on 4 vCPUs (AMD EPYC).", "r²SCAN+rVV10 relaxation, 5 runs (14 atoms): from 7 s (18 k-points, 6 steps) to 38 s (24 k-points, 9 steps) on 16 vCPUs (Intel Xeon), summing to 1.7 min.", "r²SCAN+rVV10 single point with band energies, 4 runs (14 atoms, 24 k-points): from 5 s (bands at 109 k-points) to 14 s (bands at 88 k-points) on 16 vCPUs, summing to 38 s.", "r²SCAN+rVV10+SOC single point with band energies, 2 runs (14 atoms, 18 k-points): 17 s (bands at 13 k-points) and 42 s (with a search for the band edges over many further k-points) on 16 vCPUs (Intel Xeon).", "Together these used 61 vCPU-minutes."]}}